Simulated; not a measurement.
{"formula": "CaSb2F12", "space_group": "P-1", "property": "one free layer's structure and bands, and the energy to peel it off the crystal", "method": {"name": "r²SCAN+rVV10, with HSE06 for the gap that is marked so", "program": "dft", "known_error": "In our tests its exfoliation energies lay within the wide scatter of measurements for three crystals and 35% under the one measurement for a fourth, the gaps of 11 monolayers were on average a fifth narrower than tunnelling spectra give on a substrate (which itself narrows them), and the ionisation energies of three dichalcogenides were within 0.15 eV of the usual values on a substrate, so that with the narrow gaps their affinities came out 0.4 to 0.6 eV too large, while wide-gap BN's ionisation energy was 1.5 eV too small. Those tests were all without HSE06."}, "notes": ["Here k is in the reciprocal vectors of the layer's cell.", "The layer's other figures leave out spin–orbit coupling.", "The shortest contact between the crystal's layers is F–F.", "The layer was relaxed with about 14 Å of vacuum between its images, keeping its symmetry, and wasn't tested for distortions or unstable vibrations. Its cell is converged to about 0.3% by its stress, with any steps made between relaxations in fixed cells.", "The space group and the ground state are the bulk crystal's, as are the sizes of the errors in the later notes, though their warnings about the method hold for the layer too.", "The remaining notes are on the crystal's structure and ground state.", "The gap of a halide in r²SCAN+rVV10 is typically 25 to 35% too narrow, by our tests."], "caution": "Some of these results are doubtful; see the notes after them.", "structure": {"free_layer": {"layer_group_in_its_standard_setting": "p-1", "cell": {"a": 5.064, "b": 5.611, "gamma": 114.62}, "columns": ["element", "x", "y", "height_Å"], "atoms": [["Ca", 0.0, 0.0, 0.0], ["Sb", 0.3092, 0.6098, -2.255], ["Sb", 0.6908, 0.3902, 2.255], ["F", 0.4172, 0.4824, -3.764], ["F", 0.2811, 0.8954, -3.081], ["F", 0.912, 0.3908, -2.353], ["F", 0.7095, 0.8159, -1.782], ["F", 0.3382, 0.3397, -1.14], ["F", 0.2316, 0.7474, -0.579], ["F", 0.7684, 0.2526, 0.579], ["F", 0.6618, 0.6603, 1.14], ["F", 0.2905, 0.1841, 1.782], ["F", 0.088, 0.6091, 2.353], ["F", 0.7189, 0.1046, 3.081], ["F", 0.5828, 0.5176, 3.764]], "relaxed_in": "r²SCAN+rVV10"}, "bulk_crystal": {"cell": {"a": 5.076, "b": 5.645, "c": 8.608, "alpha": 105.23, "beta": 90.65, "gamma": 115.41}, "sites": [["Ca", "1a", 0, 0, 0], ["Sb", "2i", 0.2349, 0.4784, 0.7255], ["F", "2i", 0.1685, 0.741, 0.2862], ["F", "2i", 0.1938, 0.7225, 0.629], ["F", "2i", 0.2155, 0.7169, 0.9308], ["F", "2i", 0.2929, 0.2723, 0.8587], ["F", "2i", 0.2928, 0.2584, 0.5413], ["F", "2i", 0.3472, 0.2907, 0.216]], "relaxed_in": "r²SCAN+rVV10", "starting_structure": "a guess, made by putting other elements into another crystal's structure, and relaxing or resizing it with learned potentials"}}, "values": {"exfoliation_energy_meV_per_Å2": 16.4, "exfoliation_energy_meV_per_atom": 28, "layer_band_gap_eV": 6.24, "layer_gap_is_direct": null, "layer_least_direct_gap_eV": 6.25, "layer_least_direct_gap_at": "Γ", "layer_band_gap_hse06_eV": 7.75, "layer_band_gap_with_spin_orbit_eV": 6.24, "layer_ionisation_energy_eV": 11.31, "layer_electron_affinity_eV": 5.07, "layer_magnetic_order": "none", "layer_thickness_between_outermost_nuclei_Å": 7.53, "layer_strain_when_freed_percent": {"least": -0.9, "greatest": 0.7}, "layer_spacing_in_the_crystal_Å": 8.22, "shortest_contact_between_layers_Å": 2.8}, "ground_state": {"method": "r²SCAN+rVV10", "program": "dft", "energy_above_hull_meV_per_atom": 0, "magnetic_order": "none"}, "notes_on_the_results": {"notes": ["The layer's gap comes out indirect, with its valence top at a point near k = (0.4, −0.17) and its conduction bottom at Γ, but by under 0.1 eV, too little for the method to settle.", "In HSE06, by the DFT code, at the same positions and without spin–orbit coupling, the layer's gap is 7.75 eV, direct or nearly so. The crystal's gap in HSE06 is 7.47 eV.", "In the DFT code's r²SCAN+rVV10, the layer's gap is 6.24 eV with spin–orbit coupling and 6.24 eV without."]}, "run_times": {"this_property": ["r²SCAN+rVV10 single point, 7 runs (15 atoms, 80 k-points): 6 to 9 s each on 16 vCPUs (AMD EPYC), summing to 51 s.", "r²SCAN+rVV10 single point, 3 runs (15 atoms, cell with vacuum): from 11 s (20 k-points) to 17 s (16 k-points) on 4 vCPUs (AMD EPYC), summing to 44 s.", "r²SCAN+rVV10 relaxation in a fixed cell, 5 runs (15 atoms, 20 k-points, cell with vacuum): from 9 s to 12 s (both of those: 5 steps) on 16 vCPUs (AMD EPYC), summing to 53 s.", "r²SCAN+rVV10 single point with band energies, 4 runs (15 atoms, 20 k-points, cell with vacuum): from 10 s (bands at 29 k-points) to 22 s (bands at 87 k-points) on 16 vCPUs (AMD EPYC), summing to 62 s.", "HSE06 single point with band energies (15 atoms, 16 k-points, bands at 2 k-points, cell with vacuum): 28 s on 32 vCPUs (AMD EPYC).", "HSE06 single point with band energies (15 atoms, 32 k-points, bands at 3 k-points): 22 s on 16 vCPUs (AMD EPYC).", "r²SCAN+rVV10+SOC single point with band energies (15 atoms, 16 k-points, bands at 16 k-points, cell with vacuum): 17 s on 16 vCPUs (AMD EPYC).", "Together these used 73 vCPU-minutes."]}}